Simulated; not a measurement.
{"formula": "MgFeO(PO4)", "space_group": "Cc", "property": "relaxed structure and formation energy", "method": {"name": "r²SCAN+U (U = 2.5 eV on Fe)", "program": "dft", "known_error": "On oxides and halides with a U in our tests, it missed measured formation enthalpies by 0.03 eV per atom and volumes by 1% on average. Its competing phases and elements may have used one too. Put on one zero, their energies agreed within 0.13 meV per atom in nine of ten, but about one magnetic run in fifty ended in another state."}, "notes": ["A learned potential took the relaxation's first steps, and DFT finished it. No distortion of lower symmetry was looked for, except any that an order of spins or orbitals brings, so the crystal may be unstable against one.", "The hull is built from a list of measured and predicted phases of these elements, in the same method. Most of those were relaxed by a learned potential and then loosely by DFT, which in a few left the potential's cell as it was.", "The energies of the metals with a U, and of O₂, F₂ and Cl₂, each have a shift that is fitted to measured formation enthalpies.", "A label such as O1 counts that element's sites, in the structure's order.", "The formation energy is relative to hcp Mg, Fe's fitted energy, black P (measured enthalpies usually start from red P or else from white P, which lies higher) and O₂'s fitted energy.", "Our list of phases has no other structure of this formula, so none was compared.", "The relaxed crystal is itself among the listed phases, one from the Materials Project.", "Its gap is called direct or indirect in the zone of the magnetic cell, which is twice as large as the crystal's primitive cell and folds its bands.", "In our tests on oxides, the gap in r²SCAN with a U missed measured ones by 0.5 eV on average, and was about as often too wide as too narrow.", "r²SCAN+U can choose the wrong magnetic order, or give one to a crystal that really has none."], "structure": {"cell": {"a": 6.859, "b": 8.124, "c": 6.893, "beta": 113.28}, "sites": [["Mg", "4a", 0, 0.1796, 0], ["Fe", "4a", 0.0698, 0.4864, 0.8047], ["P", "4a", 0.0883, 0.1493, 0.5615], ["O", "4a", 0.0236, 0.2422, 0.7218], ["O", "4a", 0.0738, 0.411, 0.0643], ["O", "4a", 0.1851, 0.2727, 0.4552], ["O", "4a", 0.2375, 0.0049, 0.672], ["O", "4a", 0.3972, 0.4419, 0.8966]], "relaxed_in": "r²SCAN+U (U = 2.5 eV on Fe)", "before_relaxation": {"source": "a calculated one from the Alexandria database", "space_group": "Cc", "cell": {"a": 6.963, "b": 8.184, "c": 7.025, "beta": 113.7}, "sites": [["Mg", "4a", 0, 0.1797, 0], ["Fe", "4a", 0.0717, 0.4889, 0.8108], ["P", "4a", 0.0901, 0.1502, 0.5675], ["O", "4a", 0.0279, 0.2438, 0.7268], ["O", "4a", 0.0762, 0.4088, 0.0695], ["O", "4a", 0.1832, 0.2736, 0.4593], ["O", "4a", 0.2413, 0.0067, 0.6765], ["O", "4a", 0.3988, 0.4429, 0.9062]]}}, "values": {"formation_energy_eV_per_atom": -2.436, "energy_above_hull_meV_per_atom": 67, "band_gap_eV": 2.52, "gap_is_direct": true, "least_direct_gap_eV": 2.52, "density_g_per_cm3": 3.6, "volume_Å3_per_atom": 11.03, "magnetic_order": "antiferromagnetic", "kind_of_order_is_decided_in_this_method": true, "net_moment_μB_per_formula_unit": 0.0, "dimensions_of_bonding": 3, "is_polar": true, "nearest_neighbours_Å": {"P–O": 1.54, "Fe–O": 1.87, "Mg–O": 1.95}, "neighbours": {"Mg": "5 O at 1.95 to 2.19 Å", "Fe": "6 O at 1.87 to 2.21 Å [FeO₆ octahedron, uneven bonds, angles 83 to 105°]", "P": "4 O at 1.54 Å", "O1, O3, O4 and O5": "1 P at 1.54 Å, 1 Mg at 2.05 to 2.19 Å and 1 Fe at 2.05 to 2.21 Å", "O2": "2 Fe at 1.87 and 1.88 Å and 1 Mg at 1.95 Å"}, "shortest_distances_of_other_pairs_Å": {"Mg–Fe": 2.96, "Fe–Fe": 3.45, "Mg–Mg": 3.95}, "lowest_mixture_of_other_formulas": [{"formula": "Mg2P2O7", "space_group": "P2_1/c", "share_of_atoms": 0.688, "formation_energy_eV_per_atom": -2.866, "structure_is_from": "the Materials Project"}, {"formula": "Fe2O3", "space_group": "R-3c", "share_of_atoms": 0.312, "formation_energy_eV_per_atom": -1.703, "structure_is_from": "the Materials Project"}], "energy_above_that_mixture_meV_per_atom": 67}, "notes_on_the_results": {"notes": ["Through its 5 O, Mg shares edges with 2 Fe and 1 P, and corners with 2 Fe and 2 P. Through its 6 O, Fe shares edges with 2 Mg, and corners with 2 Mg, 2 Fe (Fe–O–Fe 134°) and 4 P. Through its 4 O, P shares an edge with 1 Mg, and corners with 2 Mg and 4 Fe.", "Occupations of the d shells' natural orbitals, out of 1 for each spin, with U = 2.5 eV on Fe: Fe, majority 1.00 × 2, 0.99 × 2, 0.98 and minority 0.28, 0.17, 0.16, 0.13, 0.05."]}, "run_times": {"relaxation_and_ground_state": ["The learned potential PET-OMat, first guess at the structure, which DFT may not use (16 atoms): 11 s on 4 vCPUs (AMD EPYC).", "r²SCAN+U single point, 6 runs (16 atoms): from 10 s (63 k-points, light settings) to 41 s (63 k-points, spin-polarised) on 4 vCPUs, summing to 2.1 min.", "r²SCAN+U single point, 11 runs (spin-polarised): from 10 s (16 atoms, 63 k-points, light settings) to 46 s (32 atoms, 120 k-points) on 16 vCPUs (AMD EPYC), summing to 3.4 min.", "r²SCAN+U relaxation, 3 runs (spin-polarised): from 21 s (16 atoms, 63 k-points, 6 steps) to 42 s (16 atoms, 120 k-points, 15 steps) on 16 vCPUs (AMD EPYC), summing to 89 s.", "r²SCAN+U search for the lowest filling of the orbitals (16 atoms, 18 k-points, spin-polarised, light settings): 39 s on 4 vCPUs (AMD EPYC).", "r²SCAN+U single point with band energies, 2 runs (32 atoms, 120 k-points, spin-polarised): 61 s (bands at 31 k-points) and 90 s (bands at 78 k-points) on 16 vCPUs (AMD EPYC).", "Together these used 2.2 vCPU-hours."]}}